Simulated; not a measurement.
{"formula": "BiCdSe2Br", "space_group": "Pnma", "property": "relaxed structure and formation energy", "method": {"name": "r²SCAN+rVV10", "program": "dft"}, "notes": ["A learned potential took the relaxation's first steps, and DFT finished it. No distortion of lower symmetry was looked for, except any that an order of spins or orbitals brings, so the crystal may be unstable against one.", "The values with spin–orbit coupling rest on a further run, with no atom moved. All the others leave it out. In our tests on four compounds of Pb, formation energies lay 0.12 eV per atom below measured enthalpies on average without the coupling, and 0.03 below with it.", "The hull is built from a list of measured and predicted phases of these elements, in the same method. Most of those were relaxed by a learned potential and then loosely by DFT, which in a few left the potential's cell as it was.", "Without spin–orbit coupling, which lowers free atoms of Tl, Pb, Bi and Po, the cohesive energy is too high.", "A label such as Se1 counts that element's sites, in the structure's order.", "Our list of phases has no other structure of this formula, so none was compared.", "Without spin–orbit coupling, the gap in r²SCAN+rVV10 of a compound of Pb, Bi or Po can be far wider than the real one, as it is in PbTe and Bi₂Te₃.", "With spin–orbit coupling a gap in r²SCAN+rVV10 is usually too narrow, so it needn't be nearer the real one than the gap without."], "caution": "Some of these results are doubtful; see the notes after them.", "structure": {"cell": {"a": 10.003, "b": 4.123, "c": 13.123}, "sites": [["Bi", "4c", 0.1926, 0.25, 0.0279], ["Cd", "4c", 0.4945, 0.25, 0.7634], ["Se", "4c", 0.2511, 0.25, 0.6703], ["Se", "4c", 0.4446, 0.25, 0.3862], ["Br", "4c", 0.0743, 0.25, 0.3961]], "relaxed_in": "r²SCAN+rVV10", "before_relaxation": {"source": "a measured one from the Crystallography Open Database", "space_group": "Pnma", "cell": {"a": 10.025, "b": 4.119, "c": 13.143}, "sites": [["Bi", "4c", 0.1911, 0.25, 0.0314], ["Cd", "4c", 0.4924, 0.25, 0.7652], ["Se", "4c", 0.25, 0.25, 0.6715], ["Se", "4c", 0.4454, 0.25, 0.3852], ["Br", "4c", 0.0758, 0.25, 0.3959]]}}, "values": {"formation_energy_eV_per_atom": -0.689, "energy_above_hull_meV_per_atom": 0, "cohesive_energy_eV_per_atom": 2.84, "band_gap_eV": 1.83, "gap_is_direct": true, "least_direct_gap_eV": 1.83, "density_g_per_cm3": 6.86, "volume_Å3_per_atom": 27.06, "magnetic_order": "none", "formation_energy_with_spin_orbit_eV_per_atom": -0.636, "band_gap_with_spin_orbit_eV": 1.35, "least_direct_gap_with_spin_orbit_eV": 1.35, "dimensions_of_bonding": 3, "is_polar": false, "nearest_neighbours_Å": {"Cd–Se": 2.71, "Bi–Se": 2.73, "Cd–Br": 2.79}, "neighbours": {"Bi": "5 Se (1 at 2.73, 2 at 2.84 and 2 at 3.10 Å) and 2 Br at 3.56 Å [1 more Br at 3.95 Å]", "Cd": "4 Se (1 at 2.71, 1 at 2.72 and 2 at 2.91 Å) and 2 Br at 2.79 Å [CdSe₄Br₂ octahedron, angles 83 to 95°]", "Se1": "2 Cd at 2.71 and 2.72 Å and 2 Bi at 2.84 Å", "Se2": "3 Bi (1 at 2.73 and 2 at 3.10 Å) and 2 Cd at 2.91 Å", "Br": "2 Cd at 2.79 Å (95° apart) and 2 Bi at 3.56 Å"}, "lowest_mixture_of_other_formulas": [{"formula": "Bi2Se3", "space_group": "R-3m", "share_of_atoms": 0.5, "formation_energy_eV_per_atom": -0.439, "structure_is_from": "the Materials Project"}, {"formula": "CdBr2", "space_group": "P6_3mc", "share_of_atoms": 0.3, "formation_energy_eV_per_atom": -1.048, "structure_is_from": "the Materials Project"}, {"formula": "CdSe", "space_group": "P6_3mc", "share_of_atoms": 0.2, "formation_energy_eV_per_atom": -0.726, "structure_is_from": "the Materials Project"}], "energy_above_that_mixture_meV_per_atom": -10}, "measured": ["Measured at 293 K: a = 10.025 Å, b = 4.119 Å and c = 13.143 Å (Wang et al., Chemistry of Materials, 2006; COD 4001495). The relaxed volume is 0.3% smaller. In the measured cell, the relaxed fractional coordinates put every atom within 0.05 Å of its measured place.", "Measured: volume 27.14 Å³/atom (293 K, diffraction)."], "notes_on_the_results": {"notes": ["Through its 5 Se and 2 Br, Bi shares faces with 2 Bi, edges with 2 Bi and 4 Cd, and corners with 6 Cd. Through its 4 Se and 2 Br, Cd shares edges with 4 Bi and 2 Cd, and corners with 6 Bi and 2 Cd (Cd–Se–Cd 135°).", "The formation energy is relative to rhombohedral Bi, hcp Cd, trigonal Se and solid Br₂.", "The relaxed crystal is itself among the listed phases, one from the Materials Project, and the Materials Project or the COD lists a sample in its space group.", "No moments survive from a start with parallel spins.", "The band gap is direct, at Γ.", "Its band edges weren't searched for again with spin–orbit coupling, so its gap with that may be too wide."], "on_the_method": {"known_error": "On compounds with a large volume per atom in our tests, it missed measured formation enthalpies by 0.06 eV per atom and volumes by 1.7% on average. Its competing phases and elements may have used any of our builds. Put on one zero, their energies agreed within 0.13 meV per atom in nine of ten, but about one magnetic run in fifty ended in another state."}}, "run_times": {"relaxation_and_ground_state": ["r²SCAN+rVV10 single point, 2 runs (20 atoms): 14 s (12 k-points) and 32 s (20 k-points, spin-polarised) on 4 vCPUs (AMD EPYC).", "r²SCAN+rVV10 single point (20 atoms, 72 k-points): 13 s on 16 vCPUs (AMD EPYC).", "r²SCAN+rVV10 relaxation (20 atoms, 20 k-points, 9 steps): 24 s on 16 vCPUs (AMD EPYC).", "r²SCAN+rVV10 single point with band energies (20 atoms, 20 k-points, bands at 57 k-points): 23 s on 16 vCPUs (AMD EPYC).", "r²SCAN+rVV10 single point with band energies (20 atoms, 20 k-points, bands at 4 k-points): 18 s on 4 vCPUs (AMD EPYC).", "r²SCAN+rVV10+SOC single point with band energies (20 atoms, 12 k-points, bands at 13 k-points): 30 s on 16 vCPUs (AMD EPYC).", "Together these used 28 vCPU-minutes."]}}